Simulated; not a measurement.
{"fragment": "MoO2Cl2", "formula": "MoO2Cl2", "covered_by": "I*, 8 in the cell, or 5.9 a nm²", "face": "Mo₃Si(110)", "about": "Part of a network of reactions for the thermal atomic layer deposition of Mo3Si on itself. The slab was cut from the crystal at rev-vdW-DF2's lattice (a = 4.891 Å), and is 6.7 Å thick, with its lowest 44% of atoms held and Si outermost. In rev-vdW-DF2 it had the lowest surface energy of 15 endings of 5 low-index faces that aren't polar, each in its smallest cell, at chemical potentials midway between those of the film's equilibria with its two neighbouring solids. In rev-vdW-DF2's tests of this slab with Cl, CO and an adatom, a finer k-mesh than the energies' moved an energy of adsorption by up to 0.008 eV (0.5%), a wider cell (where the site was the same) by 0.005 eV (0.3%), and more held layers by 0.05 eV (3.1%), where the percentages are of those energies' mean size.", "method": "Plane-wave PAW DFT in our DFT code. rev-vdW-DF2 made the structures and vibrations, from starts that learned potentials proposed, and r²SCAN+rVV10, optB88-vdW and RPBE are single points on those structures. optB88-vdW is close kin to rev-vdW-DF2, so their agreement shows little. RPBE has no dispersion, so it binds large fragments too weakly, to the slab and to each other. A star marks what is adsorbed. Energies are electronic, with no zero-point energy unless they say so. PET-MAD ran with D3 dispersion. The slab is Mo48Si24, with its lowest 32 atoms held, in a cell of 1.35 nm² by 27.5 Å, with a dipole correction. Its k-mesh is 2×2 shifted for structures and 3×3 shifted for energies, which are extrapolated from a Gaussian smearing of 0.2 eV. Each energy had a search for lower electronic states. rev-vdW-DF2's also tested for a magnet, and the other methods have spin only where it found one. In a bond or a structure the slab's atoms are marked (s) and the layer's (l), and z is from the slab's highest atom under the layer alone. Atoms count as bonded within 1.22 times the sum of their covalent radii plus 0.1 Å, and hollows of different stacking aren't told apart. Wavenumbers are with the slab held still, so by the reduced mass the stretch of a bond to one of its atoms is too low, by up to about half where that atom is much the lighter. The layer is held still too, so the stretch of a heavy atom's bond to one of its light atoms can be several times too low. The layer's copies are spectators, and whatever the equation names is added to them. Every structure has that same count, which stay whole on the slab but are arranged anew, and its energy is taken against the layer alone, as its own search arranged it, which needn't be the lowest way. What is added can squeeze the spectators into the rest of a small cell, which can cost more than on a wide face at this coverage. Only a metal atom that is added, bare or in a complex, may bond to spectators, and not if one of its ligands is their like. Any other bond to one counts as another species, and so as another step. Whether such a layer would form, or last at a process's temperature, isn't tested here.", "the_layer_alone_in_rev-vdW-DF2": {"copies_by_their_bonds": {"I to 1 Mo and 1 Si": 8}}, "known_errors": ["Against 9 binding energies of H, O and small molecules on Ru, Rh and Ir, derived from measurements, the mean absolute error was 0.33 eV (29% of the mean size) in rev-vdW-DF2, 0.49 (43%) in r²SCAN+rVV10, 0.33 (29%) in optB88-vdW and 0.29 (25%) in RPBE. In rev-vdW-DF2, all of them were too strong. RPBE's error is mostly that of NH₃ and two alkanes, which it binds too weakly or not at all. In rev-vdW-DF2, 7 differences between them of over 0.2 eV (0.61 on average) were 25% off, and 100% had the right sign. So rev-vdW-DF2 missed our pass mark (0.2 eV and 25%, with differences under 50% off and 85% right in sign). Trends between faces are barely tested. No measured case had a halogen, a precursor or a large ligand, or was on Mo or a compound.", "In all 26 whole reactions that were checked against tabulated enthalpies (of metal halides, carbonyls and RuO₄), all four methods put the way from the gaseous precursor to the film too far uphill, by a mean 1.6 to 1.9 eV a molecule (47% to 57% of the mean size). Their spread doesn't show this error, and how it's shared among the steps is unknown.", "That check is of clean faces. Among spectators only two values were checked, water's binding among O on Ru and CO's barrier to burning among O on Rh (with 0.44 of a layer, against the measured 0.5), and the mean absolute error was 0.18 eV (20% of the mean size) in rev-vdW-DF2, 0.33 (37%) in r²SCAN+rVV10, 0.18 (21%) in optB88-vdW and 0.27 (30%) in RPBE. These are too few for a pass.", "A lower arrangement may exist. A fragment that is no step's reactant has seldom had such a start.", "Of 161 random states and tops on covered faces, a search twice as long from another seed found one lower by over 0.1 eV for 29 (18%), by 1.12 eV at most, and only a higher one for 25. It found one for 1 of the 2 that had none.", "In 14 random cases with no spin in the narrower cells, VASP's r²SCAN+rVV10 gave the saddles' heights over their two ends within 0.008 eV of this program's on average (1.0% of their mean size), and 0.04 eV at worst."], "search": "The learned potential PET-MAD relaxed 56 starts, and then 32 changes to the lowest. The starts brought the free molecule down onto the layer or into a hole in it, or took its poses from the clean face, so a lower form may lie behind a barrier. Some were set aside, as two spectators came within bonding distance (14 starts). Another learned potential relaxed the lowest again. DFT relaxed 5 of the proposed structures.", "reaction": "MoO2Cl2(g) → MoO2Cl2*", "its_energy_eV": {"covered": {"rev-vdW-DF2": -0.66, "r²SCAN+rVV10": -0.79, "optB88-vdW": -0.74, "RPBE": 1.5, "range": "2.29 eV, 248% of their mean size (0.13 eV without RPBE)", "signs": "differ, but only by RPBE's"}, "clean": {"rev-vdW-DF2": -2.97, "r²SCAN+rVV10": -3.19, "optB88-vdW": -2.95, "RPBE": -0.97}}, "rise_from_the_clean_face_eV": {"rev-vdW-DF2": 2.31, "r²SCAN+rVV10": 2.4, "optB88-vdW": 2.21, "RPBE": 2.47, "range": "0.26 eV, 11% of their mean size (0.19 eV without RPBE)", "signs": "agree"}, "entrance": "PET-MAD pressed the molecule through the layer onto the slab and lifted it off in several ways, and DFT relaxed only the highest point of the lowest one or two, with the height of its centre held and springs that keep its bonds from stretching far, which can raise it. A point whose layer then moved by over 0.8 Å is passed over, so the easiest way in may be lower. It lay 1.7 Å from the slab, and at 0.03 eV against the free molecule in rev-vdW-DF2. So no clear barrier over the gas was seen, but the potential may hide one further in. In rev-vdW-DF2 it takes 2.4 eV/Å to hold it there, so it's on a steep slope, and the top lies elsewhere.", "in_rev-vdW-DF2": {"bonded": "Mo to 2 Si; Cl to 1 Mo; O to 1 Si (×2); Mo to a spectator's I", "bonded_on_the_clean_face": "Mo to 3 Mo and 3 Si; Cl to 1 Mo (×2); O to 1 Mo and 1 Si (×2)", "bonds_to_the_slab_Å": {"Mo1–Si(s)": [2.99, 3.02], "Cl2–Mo(s)": [2.49], "O4–Si(s)": [1.71], "O5–Si(s)": [1.7]}, "own_bonds_Å": {"Mo1–Cl2": 2.42, "Mo1–Cl3": 2.29, "Mo1–O4": 1.85, "Mo1–O5": 1.85}, "bader_charge_e": -1.67, "bader_charges_e": {"Mo1": 1.87, "Cl2": -0.54, "Cl3": -0.47, "O4": -1.27, "O5": -1.27}, "work_function_eV": {"the_layer_alone": 4.83, "with_it": 5.26}, "to_the_nearest_spectators_Å": ["Mo1–I(l) 2.75", "O5–I(l) 3.11", "O4–I(l) 3.23"], "structure_Å": "Mo1 0.00 0.00 2.12; Cl2 -0.04 -2.41 1.98; Cl3 0.04 -0.21 4.40; O4 1.77 0.20 1.64; O5 -1.78 -0.08 1.65; Si(s) 2.07 0.77 0.06; Si(s) -2.08 -0.56 0.04; Mo(s) -0.32 -2.53 -0.49; I(l) -0.12 2.74 2.35; I(l) -4.48 1.43 1.99; I(l) 4.70 -1.11 2.03"}, "notes": ["MoO2Cl2* is bound differently on the clean face (Mo to 3 Mo and 3 Si; Cl to 1 Mo (×2); O to 1 Mo and 1 Si (×2)), so the two faces' values are of unlike states."], "doubts": ["Some of these results are doubtful; see the notes after them."], "notes_on_the_results": {"doubts": ["On PET-MAD 12 of 112 starts of MoO2Cl2* on the clean face broke up, so it may split as it lands. Its state is only the lowest that stayed whole."]}, "run_times": ["a search for a fragment's layers with the learned potential PET-MAD (84 atoms): 1,198 s on 16 vCPUs (AMD EPYC).", "anneals by molecular dynamics, and relaxations with a learned potential, and not DFT (80 atoms): 90 s on one shared H100.", "relaxations with a learned potential, and not DFT, 2 runs (80 to 85 atoms): 1 to 4 s each on one shared H100.", "rev-vdW-DF2 relaxation of a slab in our DFT code, 8 runs (80 to 85 atoms): 91 to 514 s each on 16 vCPUs (AMD EPYC, Intel Xeon).", "rev-vdW-DF2 single point on a slab in our DFT code, with a search for lower electronic states, 7 runs (80 to 85 atoms): 34 to 744 s each on 16 vCPUs (AMD EPYC, Intel Xeon).", "a search for a fragment's poses with the learned potential PET-MAD (77 atoms): 791 s on 16 vCPUs (AMD EPYC).", "a search for a fragment's poses among spectators with the learned potential PET-MAD (85 atoms): 645 s on 16 vCPUs (AMD EPYC).", "r²SCAN+rVV10 single point on a slab in our DFT code, with a search for lower electronic states, 4 runs (80 to 85 atoms): 178 to 677 s each on 16 vCPUs (AMD EPYC, Intel Xeon).", "optB88-vdW single point on a slab in our DFT code, with a search for lower electronic states, 4 runs (80 to 85 atoms): 54 to 901 s each on 16 vCPUs (AMD EPYC, Intel Xeon).", "RPBE single point on a slab in our DFT code, with a search for lower electronic states, 4 runs (80 to 85 atoms): 44 to 379 s each on 16 vCPUs (AMD EPYC, Intel Xeon).", "rev-vdW-DF2 force constants of an adsorbate by finite differences in our DFT code (85 atoms): 680 s on 16 vCPUs (AMD EPYC).", "rev-vdW-DF2 relaxation with a molecule's height held in our DFT code, with the learned potential PET-MAD choosing the steps, 2 runs (85 atoms): 816 to 876 s each on 16 vCPUs (Intel Xeon)."]}